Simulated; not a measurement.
{"formula": "Ni5AuZn6", "space_group": "Cmmm", "property": "orbital make-up of the electronic states", "method": {"name": "r²SCAN, with Löwdin's projections of the states", "program": "our DFT code", "known_error": "In our tests on 61 crystals, our DFT code and VASP agreed within 0.05 eV on a centre and 1 point on a share nine times in ten, but another choice of orbitals often changes a share by 10 to 60% of itself, and typically moves a centre by 0.1 eV, or by 0.3 for an early metal's d and 0.7 for a metal's p."}, "notes": ["Our DFT code projects the states on free atoms' orbitals, made orthogonal by Löwdin's method, and our own script averages over energy, so counts and shares are approximate.", "A shell's centre is the mean energy of the middle 80% of its filled states, over all its element's atoms, and its marks are the means around their 10% and 90% points. Its count includes its share of the bonds, so a formally empty shell has one too.", "In our tests against measurement (in arXiv:1505.05245 and arXiv:2007.11150), r²SCAN put the d states of Zn and Cd 1.6 to 3.2 eV too high.", "Energies are from the Fermi level, and states are counted down to −12 eV, or −17 for Zn 3d. A shell may have gaps between its marks, so its centre is a mean and needn't be a level. Weight in a distant band can pull a mark far out, and the centre too.", "Densities of states are of both spins, and are converged to about 5%, except beside narrow peaks and in dips. Those at the Fermi level are averaged over about 0.1 eV, so beside a steep edge they take in its tail.", "These states are calculated without spin–orbit coupling, which would split Au 5d."], "caution": "Some of these results are doubtful; see the notes after them.", "structure": {"cell": {"a": 3.79, "b": 11.415, "c": 6.797}, "sites": [["Ni", "2a", 0, 0, 0], ["Ni", "4i", 0, 0.3338, 0], ["Ni", "4j", 0, 0.329, 0.5], ["Au", "2d", 0, 0, 0.5], ["Zn", "4l", 0, 0.5, 0.2322], ["Zn", "8n", 0, 0.1713, 0.2406]], "relaxed_in": "r²SCAN", "starting_structure": "a calculated one from the Alexandria database"}, "values": {"filled_shells": {"Ni 3d": {"electrons_per_atom": 9.1, "centre_eV": -1.74, "lower_mark_eV": -3.3, "upper_mark_eV": -0.9}, "Au 5d": {"electrons_per_atom": 9.7, "centre_eV": -5.65, "lower_mark_eV": -7.8, "upper_mark_eV": -3.6}, "Zn 3d": {"electrons_per_atom": 10.0, "centre_eV": -7.56, "lower_mark_eV": -8.1, "upper_mark_eV": -6.8}}, "states_at_the_fermi_level_per_eV_per_atom": 0.26, "mean_states_per_eV_per_atom_in_ranges_from_the_fermi_level": {"−1.5 to 0 eV": 1.28, "−0.3 to 0 eV": 0.29, "0 to 0.3 eV": 0.29, "0 to 1.5 eV": 0.33}, "shares_at_the_fermi_level_percent": {"Ni 3d": 49, "Zn 3d": 2, "Au 5d": 1, "the rest": 48}, "states_at_the_fermi_level_per_eV_per_atom_of_its_element": {"Ni 3d": 0.31, "Au 5d": 0.041, "Zn 3d": 0.008}}, "ground_state": {"method": "r²SCAN", "program": "our DFT code", "energy_above_hull_meV_per_atom": 16, "magnetic_order": "none"}, "notes_on_the_results": {"notes": ["Within 1.5 eV of the Fermi level the density of states, per eV and atom and averaged over about 0.1 eV, is highest (3.31) at −1.20 eV. It stays above half of that from −1.48 to −0.98 eV. Within 1.5 eV of the Fermi level it is lowest (0.24) at +1.35 eV.", "The rest of the states lies in shells that aren't named, such as most elements' outer s, or in no orbital, as between the atoms. At the Fermi level it is so large that the named shells are a poor description. Most metals' empty p shells aren't projected on, so their neighbours' counts and shares take in part of that weight."]}, "run_times": {"this_property": ["Our DFT code, r²SCAN single point with density of states (12 atoms, 600 k-points, 3,240-point k-mesh for the density of states): 1.7 min on 16 vCPUs (AMD EPYC)."]}}